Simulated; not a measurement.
{"formula": "RhPtSb4", "space_group": "P2_1/c", "property": "plasma frequency and Fermi velocity", "method": {"name": "r²SCAN", "program": "The DFT code and BoltzTraP2 26.3.1", "known_error": "In our tests on 28 metals, its plasma frequencies missed the measured ones by 13% in the median and were mostly too high, most of all in the magnets Fe and FeSn, at 1.7 and 2.6 times the measured."}, "notes": ["BoltzTraP2 interpolated the bands from 4222 irreducible k-points. The sums over the Fermi surface are at 300 K, without spin–orbit coupling. The plasma frequency is Drude's, unscreened. All electrons are taken to have one mean free path λ, which isn't calculated. Correlations that make electrons heavier are left out."], "values": {"plasma_frequency_eV": 3.39, "rms_fermi_velocity_1e5_m_per_s": 4.38, "resistivity_times_mean_free_path_1e-16_ohm_m2": 20.7, "lowest_plasma_frequency_eV": 3.15, "highest_plasma_frequency_eV": 3.65, "resistivity_times_mean_free_path_along_best_axis_1e-16_ohm_m2": 18.3, "resistivity_times_mean_free_path_along_worst_axis_1e-16_ohm_m2": 23.4}, "structure": {"cell": {"a": 6.472, "b": 6.468, "c": 6.466, "beta": 90.14}, "sites": [["Rh", "2a", 0, 0, 0], ["Pt", "2d", 0.5, 0, 0.5], ["Sb", "4e", 0.1212, 0.1297, 0.3715], ["Sb", "4e", 0.369, 0.6226, 0.376]], "relaxed_in": "r²SCAN", "starting_structure": "a calculated one from the Alexandria database"}, "ground_state": {"method": "r²SCAN", "program": "dft", "energy_above_hull_meV_per_atom": 59, "magnetic_order": "none"}, "notes_on_the_results": {"notes": ["The plasma frequency is 3.65 eV along b, 3.35 at 15° from [101] and 3.15 at 14° from [10−1], with a root mean square of 3.39. On their own k-mesh, these sums have 0.52 states per eV and atom at the Fermi level.", "The resistivity times λ is 18.3 × 10⁻¹⁶ Ω m² along b, 21.0 at 9° from [101] and 23.4 at 9° from [10−1], with a harmonic mean of 20.7."]}, "run_times": {"this_property": ["r²SCAN single point with band energies, 13 runs (12 atoms, 180 k-points): from 22 s (bands at 78 k-points) to 87 s (bands at 1,055 k-points) on 16 vCPUs, summing to 9.7 min.", "BoltzTraP2, band interpolation and Boltzmann transport, 4 runs (12 atoms, 4 bands): from 2 s (208 irreducible k-points) to 10 s (1,516 irreducible k-points) on 4 vCPUs (AMD EPYC), summing to 18 s.", "BoltzTraP2, band interpolation and Boltzmann transport (12 atoms, 4 bands, 4,222 irreducible k-points): 39 s on 32 vCPUs (AMD EPYC).", "Together these used 2.9 vCPU-hours."]}}